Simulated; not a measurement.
{"formula": "Pd2MnGe", "space_group": "Fm-3m", "property": "relaxed structure and formation energy", "method": {"name": "r²SCAN", "program": "dft", "known_error": "On magnetic metals in our tests, it missed measured formation enthalpies by 0.08 eV per atom and volumes by 2% on average."}, "notes": ["A learned potential took the relaxation's first steps, and DFT finished it. No distortion of lower symmetry was looked for, except any that an order of spins or orbitals brings, so the crystal may be unstable against one.", "The hull is built from a list of measured and predicted phases of these elements, in the same method. Most of those were relaxed by a learned potential and then loosely by DFT, which in a few left the potential's cell as it was.", "In our tests the cohesive energies of 22 transition metals missed by 0.4 eV per atom on average, and a compound carries its elements' errors in proportion.", "The states at the Fermi level are averaged over about 0.1 eV.", "Our list of phases has no other structure of this formula, so none was compared.", "r²SCAN can give a metal moments that are too large, or that the real one lacks, and can choose the wrong order."], "structure": {"cell": {"a": 6.187}, "sites": [["Pd", "8c", 0.25, 0.25, 0.25], ["Mn", "4a", 0, 0, 0], ["Ge", "4b", 0.5, 0.5, 0.5]], "relaxed_in": "r²SCAN", "before_relaxation": {"source": "a calculated one from the Materials Project", "space_group": "Fm-3m", "cell": {"a": 6.222}, "sites": [["Pd", "8c", 0.25, 0.25, 0.25], ["Mn", "4a", 0, 0, 0], ["Ge", "4b", 0.5, 0.5, 0.5]]}}, "values": {"formation_energy_eV_per_atom": -0.424, "energy_above_hull_meV_per_atom": 63, "cohesive_energy_eV_per_atom": 4.25, "band_gap_eV": 0.0, "states_at_fermi_level_per_eV_per_atom": 0.41, "unenhanced_sommerfeld_coefficient_mJ_per_K2_per_mol_of_atoms": 0.97, "density_g_per_cm3": 9.55, "volume_Å3_per_atom": 14.8, "magnetic_order": "ferromagnetic", "kind_of_order_is_decided_in_this_method": true, "net_moment_μB_per_formula_unit": 4.34, "dimensions_of_bonding": 3, "is_polar": false, "nearest_neighbours_Å": {"Pd–Ge": 2.68, "Pd–Mn": 2.68}, "neighbours": {"Pd": "4 Mn at 2.68 Å, 4 Ge at 2.68 Å and 6 Pd at 3.09 Å", "Mn": "8 Pd at 2.68 Å and 6 Ge at 3.09 Å", "Ge": "8 Pd at 2.68 Å and 6 Mn at 3.09 Å"}, "lowest_mixture_of_other_formulas": [{"formula": "MnPd3Ge2", "space_group": "Pnma", "share_of_atoms": 0.75, "formation_energy_eV_per_atom": -0.468, "structure_is_from": "the Materials Project"}, {"formula": "MnPd", "space_group": "P4/mmm", "share_of_atoms": 0.25, "formation_energy_eV_per_atom": -0.544, "structure_is_from": "the Materials Project"}], "energy_above_that_mixture_meV_per_atom": 63}, "measured": ["Measured: saturation moment per atom 0.8 μB.", "Measured: saturation moment per atom 0.8 μB (L2_1, additional phase present).", "Measured: saturation moment per atom 0.8 μB (L21, spontaneous magnetisation at 4.2 or 5 K)."], "notes_on_the_results": {"notes": ["The formation energy is relative to fcc Pd (ferromagnetic in r²SCAN, unlike the real metal; the moments lower it by about 10 meV per atom), antiferromagnetic δ-Mn (lower in r²SCAN than its usual form) and diamond Ge.", "The relaxed crystal is itself among the listed phases, one from the Materials Project, and the Materials Project or the COD lists a sample in its space group."]}, "run_times": {"relaxation_and_ground_state": ["r²SCAN single point, 6 runs (spin-polarised): from 3 s (4 atoms, 8×8×8 k-mesh, light settings) to 30 s (16 atoms, 128 k-points, light settings) on 4 vCPUs, summing to 1.8 min.", "r²SCAN single point, 2 runs (spin-polarised): 38 s (8 atoms, 2,048 k-points) and 68 s (16 atoms, 1,024 k-points) on 16 vCPUs (AMD EPYC).", "r²SCAN relaxation (4 atoms, 9×9×9 k-mesh, spin-polarised, 4 steps): 46 s on 4 vCPUs (Intel Xeon).", "r²SCAN relaxation, 3 runs (spin-polarised): from 15 s (4 atoms, 15×15×15 k-mesh, 4 steps) to 44 s (8 atoms, 392 k-points, 6 steps) on 16 vCPUs (AMD EPYC), summing to 1.7 min.", "r²SCAN single point with band energies (4 atoms, 16×16×16 k-mesh, bands at 132 k-points, spin-polarised): 71 s on 4 vCPUs (AMD EPYC).", "Together these used 70 vCPU-minutes."]}}